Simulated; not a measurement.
{"formula": "HgCdS2", "space_group": "Pmn2_1", "property": "band gap under pressure", "method": {"name": "r²SCAN+rVV10, from cells of slightly less and more volume with the shape and atoms relaxed, at 0 K", "program": "dft", "known_error": "In our tests of r²SCAN on nine mostly stiff crystals without moments, the gap's dE/d ln V was on average 1.0 eV from the measured one and its dE/dP 7 meV per GPa, though a soft crystal's error per GPa can be many times that."}, "notes": ["The slopes leave out spin–orbit coupling, which can change them.", "The remaining notes are on the crystal's structure and ground state.", "Without spin–orbit coupling, a narrow gap in r²SCAN+rVV10 of a compound of Sb, Te, Hg or Tl can be too wide as well as too narrow."], "values": {"gap_slope_with_pressure_meV_per_GPa": 28.7, "gap_slope_with_log_volume_eV": -1.79, "least_direct_gap_slope_with_log_volume_eV": -1.79, "hydrostatic_bulk_modulus_GPa": 62.2}, "structure": {"cell": {"a": 4.162, "b": 7.181, "c": 6.779}, "sites": [["Hg", "2a", 0, 0.0849, 0], ["Cd", "2a", 0, 0.4175, 0.4984], ["S", "2a", 0, 0.0847, 0.6223], ["S", "2a", 0, 0.4205, 0.1244]], "relaxed_in": "r²SCAN+rVV10", "starting_structure": "a calculated one from the Alexandria database"}, "ground_state": {"method": "r²SCAN+rVV10", "program": "dft", "energy_above_hull_meV_per_atom": 25, "band_gap_eV": 0.62, "band_gap_with_spin_orbit_eV": 0.6, "magnetic_order": "none"}, "notes_on_the_results": {"notes": ["With 2% less and more volume (steps of 0.02 in ln V), and the shape and atoms relaxed, the pressure changes by +1.30 and −1.19 GPa, which is a bulk modulus of 62.2 GPa. Each 1% of volume changes a by 0.33%, b by 0.35% and c by 0.32%.", "The r²SCAN+rVV10 gap changes by +36 meV when squeezed and by −36 meV when stretched, so dE/d ln V is −1.79 eV and dE/dP is 28.7 meV per GPa.", "The gap stays direct, so the least direct gap has nearly the same slope."]}, "run_times": {"this_property": ["r²SCAN+rVV10 relaxation in a fixed cell, 6 runs (8 atoms, 180 k-points): from 11 s (2 steps) to 57 s (5 steps) on 16 vCPUs, summing to 2.6 min.", "r²SCAN+rVV10 single point with band energies, 3 runs (8 atoms, bands at 54 k-points): from 16 s (128 k-points) to 33 s (120 k-points) on 4 vCPUs (AMD EPYC), summing to 82 s.", "Together these used 47 vCPU-minutes."]}}